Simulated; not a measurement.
{"formula": "Pr2CBr", "space_group": "P6_3/mmc", "property": "Bader charges", "method": {"name": "r²SCAN, with Bader's analysis of the density", "program": "our DFT code", "known_error": "In our tests on ten compounds of lanthanides with 4f in the core, our DFT code's charge on the lanthanide was 0.03 to 0.08 e higher than VASP's, and no other element's differed by more."}, "notes": ["A Bader charge is not an oxidation state: in a salt it's usually smaller, and in an alloy it also counts how the atoms share the space.", "Our own script averages the atoms' charges, and gives any maximum of the density on a bond between two like atoms of a non-metal or metalloid to those atoms.", "Electrons between the atoms, as in an electride, count as an atom's unless the density has a maximum there.", "The remaining notes are on the crystal's structure and ground state.", "Pr is calculated as trivalent, with its 4f electrons held in the core, so their moment and levels are left out. Its PAW file is pslibrary's, regenerated with an added f projector that was set by agreement with VASP."], "structure": {"cell": {"a": 3.849, "c": 15.007}, "sites": [["Pr", "4f", "1/3", "2/3", 0.5923], ["C", "2a", 0, 0, 0], ["Br", "2c", "1/3", "2/3", 0.25]], "relaxed_in": "r²SCAN", "starting_structure": "a calculated one from the Materials Project"}, "values": {"mean_charges_e": {"Pr": 1.49, "C": -2.13, "Br": -0.85}, "mean_basin_volumes_Å3": {"Pr": 22.1, "C": 20.1, "Br": 32.0}}, "ground_state": {"method": "r²SCAN", "program": "our DFT code", "energy_above_hull_meV_per_atom": 0, "magnetic_order_without_4f_moments": "none"}, "run_times": {"this_property": ["Our DFT code, r²SCAN single point with Bader charges (8 atoms, 676 k-points): 22 s on 4 vCPUs (Intel Xeon)."]}}